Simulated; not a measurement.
{"step": "Al(CH3)2Cl* → Al(CH3)2* + Cl*", "covered_by": "Me-amd*, 5 in the cell, or 2.5 a nm²", "abbreviations": {"Me-amd": "N,N'-dimethylacetamidinate, C4H9N2"}, "face": "Al₃Sc(111)", "about": "Part of a network of reactions for the thermal atomic layer deposition of Al3Sc on itself. The slab was cut from the crystal at rev-vdW-DF2's lattice (a = 4.094 Å), and is 7.3 Å thick, with its lowest 50% of atoms held and Al and Sc outermost. In rev-vdW-DF2 it had the lowest surface energy of 9 endings of 5 low-index faces that aren't polar, each in its smallest cell, at chemical potentials midway between those of the film's equilibria with its two neighbouring solids. In rev-vdW-DF2's tests of this slab with Cl, CO and an adatom, a finer k-mesh than the energies' moved an energy of adsorption by up to 0.03 eV (2.3%), a wider cell (where the site was the same) by 0.04 eV (2.8%), and more held layers by 0.11 eV (7.6%), where the percentages are of those energies' mean size.", "method": "Plane-wave PAW DFT in our DFT code. rev-vdW-DF2 made the structures and vibrations, from starts that learned potentials proposed, and r²SCAN+rVV10, optB88-vdW and RPBE are single points on those structures. optB88-vdW is close kin to rev-vdW-DF2, so their agreement shows little. RPBE has no dispersion, so it binds large fragments too weakly, to the slab and to each other. A star marks what is adsorbed. Energies are electronic, with no zero-point energy unless they say so. PET-MAD ran with D3 dispersion. The slab is Al84Sc28, with its lowest 56 atoms held, in a cell of 2.03 nm² by 25 Å, with a dipole correction. Its k-mesh is 2×2 shifted for structures and 2×2 shifted for energies, which are extrapolated from a Gaussian smearing of 0.2 eV. Each energy had a search for lower electronic states. rev-vdW-DF2's also tested for a magnet, and the other methods have spin only where it found one. In a bond or a structure the slab's atoms are marked (s) and the layer's (l), and z is from the slab's highest atom under the layer alone. Atoms count as bonded within 1.22 times the sum of their covalent radii plus 0.1 Å, and hollows of different stacking aren't told apart. Wavenumbers are with the slab held still, so by the reduced mass the stretch of a bond to one of its atoms is too low, by up to about half where that atom is much the lighter. The layer is held still too, so the stretch of a heavy atom's bond to one of its light atoms can be several times too low. The layer's copies are spectators, and whatever the equation names is added to them. Every structure has that same count, which stay whole on the slab but are arranged anew, and its energy is taken against the layer alone, as its own search arranged it, which needn't be the lowest way. What is added can squeeze the spectators into the rest of a small cell, which can cost more than on a wide face at this coverage. Only a metal atom that is added, bare or in a complex, may bond to spectators, and not if one of its ligands is their like. Any other bond to one counts as another species, and so as another step. Whether such a layer would form, or last at a process's temperature, isn't tested here. Each reactant and product is at its lowest found, in a cell of its own with the whole layer. But Al(CH3)2Cl* was sought by landing the free molecule, so a lower form may lie behind a barrier. A path may pass through such a form, and the values still count from the given one.", "the_layer_alone_in_rev-vdW-DF2": {"copies_by_their_bonds": {"N to 1 Al; N to 1 Sc": 2, "C to 1 Al and 1 Sc; N to 1 Al and 1 Sc (×2)": 2, "C to 1 Sc; N to 1 Al and 1 Sc (×2)": 1}}, "search": "The learned potential PET-MAD began 18 scans and 40 guesses with the bonds half made, tried tops in 64 further arrangements of the spectators, and refined the lowest. DFT tried 3 of its lowest paths, and a lower one may exist. Moves between sites, of the spectators too, are taken to be faster than the step.", "known_errors": ["Against 15 barriers of small molecules on Ru, Rh, Ir and NiAl, derived from measurements (three are those of functionals that match molecular beams, one of them RPBE), the mean absolute error was 0.41 eV (46% of the mean size) in rev-vdW-DF2, 0.50 (55%) in r²SCAN+rVV10, 0.35 (39%) in optB88-vdW and 0.16 (18%) in RPBE. On average rev-vdW-DF2 put the 7 from the gas 0.56 eV (77%) too low, the 5 splittings on the surface 0.29 eV (31%) too low and the 3 recombinations 0.28 eV (22%) too high. In rev-vdW-DF2, 29 differences between them of over 0.2 eV (0.87 on average) were 58% off, and 86% had the right sign. So rev-vdW-DF2 missed our pass mark (0.2 eV and 25%, with differences under 50% off and 85% right in sign). RPBE met it. Trends between faces are barely tested. No measured case had a halogen, a precursor or a large ligand, or was on Mo or a silicide.", "In all 26 whole reactions that were checked against tabulated enthalpies (of metal halides, carbonyls and RuO₄), all four methods put the way from the gaseous precursor to the film too far uphill, by a mean 1.6 to 1.9 eV a molecule (47% to 57% of the mean size). Their spread doesn't show this error, and how it's shared among the steps is unknown.", "That check is of clean faces. Among spectators only two values were checked, water's binding among O on Ru and CO's barrier to burning among O on Rh (with 0.44 of a layer, against the measured 0.5), and the mean absolute error was 0.18 eV (20% of the mean size) in rev-vdW-DF2, 0.33 (37%) in r²SCAN+rVV10, 0.18 (21%) in optB88-vdW and 0.27 (30%) in RPBE. These are too few for a pass.", "A lower arrangement may exist. A fragment that is no step's reactant has seldom had such a start.", "Of 161 random states and tops on covered faces, a search twice as long from another seed found one lower by over 0.1 eV for 29 (18%), by 1.12 eV at most, and only a higher one for 25. It found one for 1 of the 2 that had none.", "In 14 random cases with no spin in the narrower cells, VASP's r²SCAN+rVV10 gave the saddles' heights over their two ends within 0.008 eV of this program's on average (1.0% of their mean size), and 0.04 eV at worst."], "outcome": "The top is a saddle that was converged on DFT's forces, with a negative curvature along its mode. DFT relaxations from its two sides gave the structures before and after it. Those could stop at 0.05 eV/Å, so either may be a shelf and no true minimum.", "top_above_the_reactants_eV": {"covered": {"rev-vdW-DF2": 0.29, "r²SCAN+rVV10": 0.27, "optB88-vdW": 0.34, "RPBE": 0.54, "range": "0.27 eV, 75% of their mean size (0.07 eV without RPBE)"}}, "top_above_the_free_molecule_eV": {"covered": {"rev-vdW-DF2": -0.91, "r²SCAN+rVV10": -1.06, "optB88-vdW": -1.02, "RPBE": 1.27, "range": "2.33 eV, 219% of their mean size (0.15 eV without RPBE)", "signs": "differ, but only by RPBE's"}}, "entrance": "PET-MAD pressed the molecule through the layer onto the slab and lifted it off in several ways, and DFT relaxed only the highest point of the lowest one or two, with the height of its centre held and springs that keep its bonds from stretching far, which can raise it. A point whose layer then moved by over 0.8 Å is passed over, so the easiest way in may be lower. It lay 6.3 Å from the slab, and at -0.12 eV against the free molecule in rev-vdW-DF2. So no clear barrier over the gas was seen, but the potential may hide one further in. The layer moved by up to 0.4 Å in that relaxation, so a point further in may lie higher.", "rates": {"about": "By transition-state theory, at kT/h over the highest in free energy of the top and the two sides, with no tunnelling, diffusion or count of equivalent paths. Where two fragments meet, a constant is per site, and is to be multiplied by both coverages. The adsorbate's atoms vibrate harmonically on a rigid slab, with imaginary modes and those under 50 cm⁻¹ raised to that, which understates the entropy of what is loosely bound. They leave out the layer's own vibrations and the entropy of its arrangements. The products apart have no energy here, so no rise to them is counted.", "°C": [200, 300, 400], "forward": {"rev-vdW-DF2_zero_point_change_to_the_top_eV": 0.0, "rev-vdW-DF2_prefactor_over_the_top_at_300_°C_per_s": "1.9e+12", "log10_rate_constant_per_s": {"rev-vdW-DF2": [9.3, 9.8, 10.2], "r²SCAN+rVV10": [9.4, 9.9, 10.2], "optB88-vdW": [8.7, 9.3, 9.8], "RPBE": [6.5, 7.5, 8.2], "range": [2.9, 2.4, 2.0], "range_without_RPBE": [0.7, 0.6, 0.4]}}, "from_the_gas": {"about": "Of an ideal gas that is trapped at every collision, and then either leaves or takes this step, on 15 sites a nm². It assumes a free way to where the path begins, which may be a ready hole in the layer, so the real chance may be orders of magnitude lower.", "collisions_per_site_and_s_at_10_Pa": [8400.0, 7600.0, 7000.0], "log10_chance_per_collision_if_the_way_in_is_free": {"rev-vdW-DF2": [0.0, 0.0, -0.1], "r²SCAN+rVV10": [0.0, 0.0, 0.0], "optB88-vdW": [0.0, 0.0, 0.0], "RPBE": [-20.0, -17.4, -15.6], "range": [20.0, 17.4, 15.6], "range_without_RPBE": [0.0, 0.0, 0.1]}}}, "in_rev-vdW-DF2": {"apart": {"Al(CH3)2Cl*": "Al to 1 Al and 1 Sc; Cl to 1 Sc", "Al(CH3)2*": "Al to 2 Al and 1 Sc; C to 1 Sc"}, "along_the_path": {"before": {"eV_against_the_top_on_the_structures_mesh": -0.26, "parting_Al1–Cl10_Å": 2.3, "bonded": "Al to 1 Al and 1 Sc; Cl to 1 Sc"}, "top": {"eV_against_the_top_on_the_structures_mesh": 0.0, "parting_Al1–Cl10_Å": 2.92, "bonded": "Al to 2 Al and 1 Sc; Cl to 1 Sc; Al to a spectator's N"}, "after": {"eV_against_the_top_on_the_structures_mesh": -0.01, "parting_Al1–Cl10_Å": 3.38, "bonded": "Al to 2 Al; Cl to 1 Sc; Al to a spectator's N"}}, "at_the_top": {"bonds_to_the_slab_Å": {"Al1–Al(s)": [2.87, 2.93], "Al1–Sc(s)": [3.38], "Cl10–Sc(s)": [2.45]}, "own_bonds_Å": {"Al1–C2": 2.0, "Al1–C6": 2.0}, "bader_charge_e": -0.42, "bader_charges_e": {"Al1": 1.78, "C2": -0.67, "C6": -0.68, "Cl10": -0.74}, "work_function_eV": {"the_layer_alone": 2.73, "with_it": 3.23}, "wavenumbers_cm-1": "54i 64 77 102 121 134 155 175 199 211 223 252 526 580 620 644 669 708 1145 1155 1390 1397 1405 1413 2906 2908 2983 2988 3015 3017", "to_the_nearest_spectators_Å": ["Al1–N(l) 2.34", "H7–H(l) 2.56", "Cl10–H(l) 2.90"], "structure_Å": "Al1 0.00 0.00 2.15; C2 -1.47 -0.80 3.26; H3 -1.16 -1.82 3.53; H4 -2.45 -0.86 2.77; H5 -1.59 -0.23 4.21; C6 1.65 0.45 3.18; H7 2.31 -0.43 3.17; H8 1.40 0.65 4.24; H9 2.23 1.31 2.79; Cl10 0.98 -2.75 2.11; Sc(s) 0.77 -2.23 -0.27; Al(s) 1.33 0.59 -0.32; Al(s) -1.47 -0.37 -0.36; N(l) -0.93 2.13 1.92; H(l) 4.57 -0.70 1.99; H(l) 3.21 -4.34 3.09"}}, "notes": ["On the clean face's lowest proposed path DFT found no saddle, as it only falls towards the products, so there is no top to compare.", "Al(CH3)2Cl* is bound differently on the clean face (Al to 2 Al and 1 Sc; Cl to 1 Sc), so the two faces' values are of unlike states.", "Some of the clean face's values are from a cell of another width.", "In RPBE the reactant lies above the free molecule at this structure, so barriers and rates from that state mean little there."], "doubts": ["Some of these results are doubtful; see the notes after them."], "notes_on_the_results": {"doubts": ["In rev-vdW-DF2 2 of 5 starts of Al(CH3)2Cl* on the clean face didn't stay as they were. The lowest of those became Al(CH3)2* + Cl*, 0.12 eV below the given state, which may be short-lived."]}, "run_times": ["a search for a fragment's layers with the learned potential PET-MAD (247 atoms): 7,625 s on 16 vCPUs (AMD EPYC).", "anneals by molecular dynamics, and relaxations with a learned potential, and not DFT (187 atoms): 129 s on one shared H100.", "relaxations with a learned potential, and not DFT (187 atoms): 2 s on one shared H100.", "rev-vdW-DF2 relaxation of a slab in our DFT code, 4 runs (187 atoms): 319 to 645 s each on 16 vCPUs (AMD EPYC).", "rev-vdW-DF2 single point on a slab in our DFT code, with a search for lower electronic states, 4 runs (187 to 197 atoms): 49 to 371 s each on 16 vCPUs (AMD EPYC, Intel Xeon).", "a search for a fragment's poses with the learned potential PET-MAD (122 atoms): 1,122 s on 16 vCPUs (AMD EPYC).", "a search for a step's saddles with the learned potential PET-MAD, 2 runs (122 to 197 atoms): 858 to 2,614 s each on 16 vCPUs (AMD EPYC, Intel Xeon).", "a search for a fragment's poses among spectators with the learned potential PET-MAD (197 atoms): 2,012 s on 16 vCPUs (AMD EPYC).", "rev-vdW-DF2 search for a saddle and its ends in our DFT code, with the learned potential PET-MAD choosing the steps (197 atoms): 1,300 s on 16 vCPUs (AMD EPYC).", "r²SCAN+rVV10 single point on a slab in our DFT code, with a search for lower electronic states, 2 runs (187 to 197 atoms): 132 to 136 s each on 16 vCPUs (AMD EPYC).", "optB88-vdW single point on a slab in our DFT code, with a search for lower electronic states, 2 runs (187 to 197 atoms): 72 to 100 s each on 16 vCPUs (AMD EPYC, Intel Xeon).", "RPBE single point on a slab in our DFT code, with a search for lower electronic states, 2 runs (187 to 197 atoms): 47 to 108 s each on 16 vCPUs (Intel Xeon).", "rev-vdW-DF2 force constants of an adsorbate by finite differences in our DFT code, 2 runs (197 atoms): 1,683 to 2,694 s each on 16 vCPUs (Intel Xeon)."]}